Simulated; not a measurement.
{"formula": "TiFe", "space_group": "Pm-3m", "property": "sound speeds, the Debye temperature, and rough estimates of the thermal conductivity", "method": {"name": "Christoffel's equation for sound, starting from the crystal as relaxed in LDA", "program": "dft", "run_in": "LDA", "by_quantity": ["Debye temperature, longitudinal speed of sound, transverse speed of sound: LDA, from the elastic constants"], "in_general": "The elastic constants, from strained cells in the ground state's own method, give the speeds and the Debye temperature. Cahill's model gives the conductivity of a glass, and Slack's formula a rough one for the crystal, with no scattering calculated and the anharmonicity guessed from Poisson's ratio. In our test on 51 measured crystals, with r²SCAN's elastic constants, Slack's was typically off by a factor of 2.6, either way. The ground state's own program gives the stresses. Our own scripts fit the elastic constants to them, and apply the published formulas."}, "structure": {"cell": {"a": 2.885}, "sites": [["Ti", "1a", 0, 0, 0], ["Fe", "1b", 0.5, 0.5, 0.5]], "relaxed_in": "LDA", "starting_structure": "a measured one from the Crystallography Open Database"}, "values": {"longitudinal_sound_speed_of_a_polycrystal_in_km/s": 7.13, "shear_sound_speed_of_a_polycrystal_in_km/s": 3.79, "Debye_mean_of_the_sound_speeds_in_km/s": 4.17, "highest_sound_speed_in_any_direction_in_km/s": 7.86, "lowest_sound_speed_in_any_direction_in_km/s": 3.24, "acoustic_impedance_of_a_polycrystal_in_MRayl": 51.1, "Debye_temperature_from_the_elastic_constants_in_K": 543, "least_lattice_thermal_conductivity_at_300_K_by_Cahill's_model_in_W/(m_K)": 1.25, "lattice_thermal_conductivity_at_300_K_by_Slack's_formula_in_W/(m_K)": null}, "notes_on_the_results": {"notes": ["Sound, from the elastic constants by the DFT code's LDA: in a polycrystal 7.13 km/s lengthwise and 3.79 in shear, from a bulk modulus of 227 GPa, a shear modulus of 103 GPa and a density of 7.17 g/cm³. Its acoustic impedance is 51.1 MRayl.", "The three waves' speeds in km/s are 7.86, 3.24 and 3.24 along a. Over all directions they range from 3.24 to 7.86.", "Debye temperature: 543 K, from a mean speed of 4.17 km/s, which is over the single crystal's directions and weights the slowest waves most.", "Cahill's model gives 1.25 W/(m K) at 300 K for the conductivity that its lattice would have as a glass, which is roughly the least that it could have.", "In LDA it is a metal, whose electrons carry and scatter heat, so Slack's estimate is left out."]}, "run_times": {"this_calculation": ["LDA relaxation in a fixed cell for the elastic constants, 2 runs (2 atoms, 28×28×28 k-mesh, 1 step): 16 to 17 s each on 16 vCPUs (Intel Xeon)."]}}